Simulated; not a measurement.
{"formula": "BeGeN2", "space_group": "Pna2_1", "property": "point defect", "of": {"defect": "Sb on Ge's site"}, "method": {"name": "DD-RSH-CAM supercell at one k-point, with the atoms held where r²SCAN left them after a search in PBEsol, and corrected for its size", "program": "VASP 6.6.1, with our DFT code for the band gap and the permittivities, and pydefect 0.10.1 for the correction", "known_error": "Seventeen donors' levels were 0.19 eV from measured ones on average, but the six deeper than 0.1 eV were 0.4 off and the worst 1.7."}, "notes": ["Charges from +1 to −1 were calculated, in a supercell of 128 atoms whose images lie 11.3 Å apart. There, at one mean-value k-point, away from Γ, VASP relaxed nine defect structures with PBEsol, and then, with r²SCAN, the best at each charge that the defect held. A relaxation stops, often at its first step in the second functional, once it is predicted to gain under 4 meV more in the first or 8 meV in the second, and that gain is counted. One that runs out of steps may have up to 50 meV left. The size correction (after Kumagai and Oba) uses a static permittivity of 8.6 to 9.8 by axis.", "Only the nearest neighbours are listed, so longer bonds may be left out.", "The remaining notes are on the crystal's structure and ground state.", "The gap in r²SCAN is typically 20 to 30% too narrow, by our tests."], "structure": {"cell": {"a": 5.144, "b": 5.906, "c": 4.838}, "sites": [["Be", "4a", 0.0803, 0.1251, 0], ["Ge", "4a", 0.09, 0.6246, -0.0002], ["N", "4a", 0.0739, 0.1171, 0.366], ["N", "4a", 0.0892, 0.6326, 0.3856]], "relaxed_in": "r²SCAN", "starting_structure": "a calculated one from the Materials Project"}, "values": {"host_band_gap_eV": 5.67, "stable_charges": [1, -1], "transition_levels": [{"charges": "+1/-1", "above_valence_band_eV": 4.3, "below_conduction_band_eV": 1.37}]}, "ground_state": {"method": "r²SCAN", "program": "our DFT code", "energy_above_hull_meV_per_atom": 0, "magnetic_order": "none"}, "notes_on_the_results": {"notes": ["VASP then ran DD-RSH-CAM on three of the defect's structures and on the perfect cell, with the atoms held. Those are the states that were stable in r²SCAN or might become so, and the hybrid hasn't tested any other charge. The valence-band top is the perfect cell's highest level, moved by r²SCAN's step from its k-point to the true top, and the gap of 5.7 eV is DD-RSH-CAM's by our DFT code. DD-RSH-CAM's share of exact exchange falls from 100% at short range to 20% at long range, which is the inverse of the crystal's electronic permittivity, and is half way between at 0.3 Å.", "As the Fermi level rises through the gap, the defect's charge goes from +1 to −1. (+1/−1) lies 4.30 eV above the valence-band top and 1.37 eV below the conduction-band bottom. It takes more than one electron at once (negative U), and there the charge 0 lies 0.18 eV higher.", "Counting from the valence-band top, the study from r²SCAN's energies, in HSE06's gap of 5.0 eV, has (+1/−1) at 3.72 eV. That puts (+1/−1) 1.31 eV below HSE06's conduction-band bottom.", "At a charge of +1, it has 4 N at 1.97 Å, where Ge had 4 N at 1.86 Å. At a charge of −1, it has 3 N at 2.06 Å, where Ge had 4 N at 1.86 Å (of which 1 N is now 2.55 Å away), and one N atom has moved 0.8 Å away from the defect's site."]}, "run_times": {"this_property": ["Our DFT code, r²SCAN DFPT permittivity and Born charges with their ground state (16 atoms, 72 k-points, further k-points of its own for the field's response): 12 s on 16 vCPUs (AMD EPYC).", "Our DFT code, RPA@r²SCAN dielectric matrix at one q-point with its ground state (16 atoms, 4 k-points, 1,319 empty bands, 150 eV screening cutoff): 30 s on 16 vCPUs (AMD EPYC).", "Our DFT code, DD-RSH-CAM single point (16 atoms, 36 k-points): 27 s on 16 vCPUs (AMD EPYC).", "Our DFT code, r²SCAN single point (16 atoms, 72 k-points): 6 s on 4 vCPUs (AMD EPYC).", "Our DFT code, HSE06 single point (16 atoms, 36 k-points): 20 s on 16 vCPUs (AMD EPYC).", "Our DFT code, r²SCAN single point with band energies (16 atoms, 128 k-points, bands at 4 k-points): 9 s on 4 vCPUs (AMD EPYC).", "Our DFT code, r²SCAN DFPT Γ-point phonons, permittivity and Born charges with their ground state (16 atoms, 72 k-points, further k-points of its own for the field's response): 29 s on 16 vCPUs (AMD EPYC).", "pydefect, finite-size charge corrections, 10 runs: 2 to 3 s each on 4 vCPUs (AMD EPYC), summing to 24 s.", "Its runs, timed or not, include those on the perfect crystal, and the semilocal search for the defect's structures."]}}